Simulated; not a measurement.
{"formula": "Zn2MoO4(SeO3)", "space_group": "P2_1", "property": "surface energy and band edges", "of": {"face": "(1 0 1)", "termination": "O, with O at 0.97 Å, Se (out of MoOSe) at 1.13 Å, MoO (out of MoOSe) at 1.76 Å, 2 O at 2.27 Å, ZnO2 at 2.61 Å and Zn at 3.07 Å beneath it as cut"}, "method": {"name": "r²SCAN on a slab, with HSE06 for the band edges that are marked so", "program": "dft", "known_error": "In our tests on ten faces, ionisation energies were on average 0.4 eV off in HSE06 and 0.8 in r²SCAN, and up to 1.1 and 1.7 too low (MgO), and seven faces' affinities 0.3 and 0.4 eV off on average, and up to 0.9 and 1.2; the surface energy is untested."}, "notes": ["The band edges are the crystal's own, and leave out the face's states in the gap.", "The cut isn't flat, but goes round some atoms.", "The slab is bare and stoichiometric. A learned potential (PET-OMat) chose its cut and starting positions, from which r²SCAN relaxed it, with its middle held. A reconstruction may have been missed.", "The remaining notes are on the crystal's structure and ground state.", "In a wide-gap oxide of Ti, V, Nb, Ta, Mo or W, the gap in r²SCAN is typically 0 to 15% below the measured edge of absorption, by our tests."], "caution": "Some of these results are doubtful; see the notes after them.", "values": {"surface_energy_J_per_m2": 0.5, "ionisation_energy_eV": 8.62, "electron_affinity_eV": 4.46, "ionisation_energy_hse06_eV": 9.47, "electron_affinity_hse06_eV": 4.16, "gap_at_face_eV": 3.58, "filled_surface_states_above_valence_top_eV": 0.57, "tensile_surface_stress_averaged_over_directions_N_per_m": 0.2, "outer_atoms_move_out_from_slab_middle_A": {"O": -0.13}}, "structure": {"cell": {"a": 5.146, "b": 8.321, "c": 7.228, "beta": 98.66}, "sites": [["Zn", "2a", 0.0345, 0, 0.2726], ["Zn", "2a", 0.4394, 0.1767, 0.9853], ["Mo", "2a", 0.4272, 0.665, 0.4836], ["Se", "2a", 0.0391, 0.8783, 0.8854], ["O", "2a", 0.1664, 0.3426, 0.9512], ["O", "2a", 0.2043, 0.6993, 0.8799], ["O", "2a", 0.2206, 0.514, 0.5517], ["O", "2a", 0.2522, 0.846, 0.4498], ["O", "2a", 0.2594, 0.9773, 0.0489], ["O", "2a", 0.2946, 0.1869, 0.338], ["O", "2a", 0.478, 0.109, 0.7327]], "relaxed_in": "r²SCAN", "starting_structure": "a measured one from the Crystallography Open Database", "slab": {"atoms": 110, "thickness_A": 19.4, "surface_cell": {"a": 8.32, "b": 9.48, "gamma": 90.0}}}, "ground_state": {"method": "r²SCAN", "program": "dft", "energy_above_hull_meV_per_atom": 0, "magnetic_order": "none"}, "notes_on_the_results": {"notes": ["Relaxing moves O atoms by up to 1.1 Å, so the values are of a face that has rearranged, and may no longer end as it was cut.", "The cut breaks 7.6 Zn–O (1.96 to 2.25 Å) bonds per nm², besides 2.5 Zn–O (2.76 Å) contacts, for the two new faces together."]}, "run_times": {"this_property": ["The learned potential PET-OMat, first guess at the structure, which DFT may not use (22 atoms): 22 s on 4 vCPUs (Intel Xeon).", "The learned potential PET-OMat, screening and relaxations of candidate slabs, 4 runs (at most 128 atoms): from 2.6 min (1 face) to 12 min (13 faces) on 16 vCPUs (AMD EPYC), summing to 21 min.", "r²SCAN relaxation in a fixed cell, 6 runs (cell with vacuum): from 28 s (44 atoms, 8 k-points, 8 steps) to 83 s (88 atoms, 6 k-points, 9 steps) on 16 vCPUs (AMD EPYC), summing to 5.2 min.", "r²SCAN single point, 12 runs: from 13 s (44 atoms, 6 k-points, cell with vacuum) to 3.2 min (66 atoms, 55 k-points, cell with vacuum) on 16 vCPUs (AMD EPYC), summing to 9.7 min.", "r²SCAN single point, 4 runs (22 atoms): from 18 s (45 k-points) to 26 s (40 k-points) on 4 vCPUs (AMD EPYC), summing to 93 s.", "r²SCAN single point with band energies, 3 runs (cell with vacuum): from 90 s (66 atoms, 12 k-points, bands at 29 k-points) to 2.1 min (110 atoms, 9 k-points, bands at 14 k-points) on 16 vCPUs (AMD EPYC), summing to 5.1 min.", "r²SCAN single point with band energies, 2 runs (22 atoms, bands at 1 k-point): 14 s (24 k-points) and 15 s (20 k-points) on 4 vCPUs (AMD EPYC).", "HSE06 single point with band energies (22 atoms, 20 k-points, bands at 2 k-points): 33 s on 16 vCPUs (AMD EPYC).", "HSE06 single point, 2 runs (cell with vacuum): 63 s (44 atoms, 6 k-points) and 1.7 min (66 atoms, 4 k-points) on 16 vCPUs (AMD EPYC).", "Together these used 12 vCPU-hours.", "These runs were for 4 cuts of its faces together."]}}